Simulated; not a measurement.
{"formula": "CaY3Bi4", "space_group": "P2/c", "property": "electric field gradients and quadrupole couplings", "method": {"name": "r²SCAN+rVV10", "program": "dft", "known_error": "In our tests on 74 crystals, 83 quadrupole couplings of various elements lay typically 10% from the measured ones, and within 25% four times in five, though small ones can be far off."}, "notes": ["The gradients are for atoms at rest. Vzz is the tensor's principal value of largest size. A coupling is the size of eQVzz/h, for the isotope's tabulated quadrupole moment Q (Stone, IAEA, INDC(NDS)-0833, 2021, and for Bi arXiv:2503.19488). A site's number counts its element's sites in the structure's order. The gradients are calculated with harder PAW data than usual, which can change the gradients at elements other than Bi by about a tenth.", "Spin–orbit coupling is left out, which can move the gradients at and beside Bi. In our tests it moved some heavy elements' by next to nothing, and Bi's in Bi₂Se₃ by over half."], "caution": "Some of these results are doubtful; see the notes after them.", "values": {"sites": {"Ca": {"Vzz_1e21_V_per_m2": 0.02}, "Y1": {"Vzz_1e21_V_per_m2": -0.13, "asymmetry": 0.45}, "Y2": {"Vzz_1e21_V_per_m2": 1.78, "asymmetry": 0.0}, "Y3": {"Vzz_1e21_V_per_m2": -1.8, "asymmetry": 0.07}, "Bi1": {"Vzz_1e21_V_per_m2": -2.2, "asymmetry": 0.73, "Vzz_axis": "at 13° to its shortest bond (to Y)", "isotope": "209Bi", "quadrupole_coupling_size_MHz": 22.4, "highest_NQR_line_MHz": 3.57}, "Bi2": {"Vzz_1e21_V_per_m2": -2.4, "asymmetry": 0.52, "Vzz_axis": "at 19° to its shortest bond (to Y)", "isotope": "209Bi", "quadrupole_coupling_size_MHz": 24.5, "highest_NQR_line_MHz": 4.0}}}, "structure": {"cell": {"a": 7.776, "b": 8.96, "c": 7.73, "beta": 109.52}, "sites": [["Ca", "2e", 0, 0.1232, 0.25], ["Y", "2e", 0, 0.6263, 0.25], ["Y", "2f", 0.5, 0.3746, 0.25], ["Y", "2f", 0.5, 0.8761, 0.25], ["Bi", "4g", 0.2515, 0.3776, 0.5024], ["Bi", "4g", 0.2559, 0.1283, 0.9997]], "relaxed_in": "r²SCAN+rVV10", "starting_structure": "a calculated one from the Alexandria database"}, "ground_state": {"method": "r²SCAN+rVV10", "program": "dft", "energy_above_hull_meV_per_atom": 31, "magnetic_order": "none"}, "notes_on_the_results": {"notes": ["At Bi1, a coarser mesh of k-points changes the gradient by 17%.", "At Bi2, a coarser mesh of k-points changes the gradient by 14%.", "By Löwdin's projections, Bi1's p orbital along the axis of Vzz holds 1.33 electrons, and the two across it 1.31 each on average; Bi2's p orbital along the axis of Vzz holds 1.34 electrons, and the two across it 1.32 each on average. These counts move charge from anions to cations, so they compare only between sites with like neighbours, and to about 0.03 electron. In our tests an imbalance of under 0.2 electron followed the gradient poorly.", "At Ca, Y1, Y2 and Y3, a coarser mesh of k-points may change the gradient by up to a quarter, or by 0.04 × 10²¹ V/m² where it is small.", "At Ca the asymmetry comes out as 0.22, and 43Ca's coupling and highest NQR line as 0.019 and 0.004 MHz. Only Vzz is given as a value, and it shows only that the gradient is near zero, since in a metal so small a one may be mostly the k-mesh's noise."]}, "run_times": {"this_property": ["r²SCAN+rVV10 single point with electric field gradients, 2 runs (16 atoms, 800 eV cutoff): 30 s (192 k-points) and 2.5 min (392 k-points) on 16 vCPUs.", "r²SCAN+rVV10 single point (16 atoms, 192 k-points): 41 s on 16 vCPUs (Intel Xeon).", "Together these used 59 vCPU-minutes."]}}